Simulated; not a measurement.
{"formula": "Sc4Zr2S9", "space_group": "P-3c1", "property": "orbital make-up of the electronic states", "method": {"name": "r²SCAN, with Löwdin's projections of the states", "program": "our DFT code", "known_error": "In our tests on 61 crystals, our DFT code and VASP agreed within 0.05 eV on a centre and 1 point on a share nine times in ten, but another choice of orbitals often changes a share by 10 to 60% of itself, and typically moves a centre by 0.1 eV, or by 0.3 for an early metal's d and 0.7 for a metal's p."}, "notes": ["Our DFT code projects the states on free atoms' orbitals, made orthogonal by Löwdin's method, and our own script averages over energy, so counts and shares are approximate.", "A shell's centre is the mean energy of the middle 80% of its filled states, over all its element's atoms, and its marks are the means around their 10% and 90% points. Its count includes its share of the bonds, so a formally empty shell has one too.", "Energies are from the Fermi level, and states are counted down to −17 eV. A shell may have gaps between its marks, so its centre is a mean and needn't be a level. Weight in a distant band can pull a mark far out, and the centre too.", "Densities of states are of both spins, and are converged to about 5%, except beside narrow peaks and in dips. Those at the Fermi level are averaged over about 0.1 eV, so beside a steep edge they take in its tail.", "The rest of the states lies in shells that aren't named, such as most elements' outer s, or in no orbital, as between the atoms. Most metals' empty p shells aren't projected on, so their neighbours' counts and shares take in part of that weight.", "The d shell of Sc is wide enough to take in part of the neighbours' states, so its weight in the filled states and at the Fermi level can be too high."], "values": {"filled_shells": {"Sc 3d": {"electrons_per_atom": 1.6, "centre_eV": null, "lower_mark_eV": null, "upper_mark_eV": -1.7}, "Zr 4d": {"electrons_per_atom": 2.7, "centre_eV": null, "lower_mark_eV": null, "upper_mark_eV": -0.3}, "S 3p": {"electrons_per_atom": 4.8, "centre_eV": -4.08, "lower_mark_eV": -5.7, "upper_mark_eV": -2.6}}, "states_at_the_fermi_level_per_eV_per_atom": 0.26, "mean_states_per_eV_per_atom_in_ranges_from_the_fermi_level": {"−1.5 to 0 eV": 0.089, "−0.3 to 0 eV": 0.22, "0 to 0.3 eV": 0.47, "0 to 1.5 eV": 0.78}, "shares_at_the_fermi_level_percent": {"Sc 3d": 44, "Zr 4d": 41, "S 3p": 9, "the rest": 6}, "states_at_the_fermi_level_per_eV_per_atom_of_its_element": {"Sc 3d": 0.43, "Zr 4d": 0.81, "S 3p": 0.039}}, "structure": {"cell": {"a": 6.452, "c": 17.697}, "sites": [["Sc", "4d", "1/3", "2/3", 0.0137], ["Sc", "4d", "1/3", "2/3", 0.3251], ["Zr", "4c", 0, 0, 0.1627], ["S", "6f", 0.3213, 0, 0.25], ["S", "12g", 0.0242, 0.3536, 0.9174]], "relaxed_in": "r²SCAN", "starting_structure": "a calculated one from the Alexandria database"}, "ground_state": {"method": "r²SCAN", "program": "our DFT code", "energy_above_hull_meV_per_atom": 69, "magnetic_order": "none"}, "notes_on_the_results": {"notes": ["Part of Sc 3d lies far down, among the s bands, which pull its lower mark down to −10.6 eV, and can pull its centre too, which comes out at −4.42 eV, so neither is given as a value.", "Part of Zr 4d lies far down, among the s bands, which pull its lower mark down to −10.4 eV, and can pull its centre too, which comes out at −4.04 eV, so neither is given as a value.", "Within 1.5 eV of the Fermi level the density of states, per eV and atom and averaged over about 0.1 eV, is highest (1.40) at +1.25 eV. Unaveraged, it is under 0.002, as in a gap or a very light band, from about −1.93 to −0.53 eV.", "The remaining notes are on the crystal's structure and ground state.", "The ground state's Fermi level lies about 0.5 eV above a gap of about 1.4 eV, with 4 electrons between them for every 30 atoms."]}, "run_times": {"this_property": ["Our DFT code, r²SCAN single point with density of states (30 atoms, 147 k-points, 576-point k-mesh for the density of states): 89 s on 16 vCPUs (Intel Xeon)."]}}